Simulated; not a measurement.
{"formula": "Co9S8", "space_group": "Fm-3m", "property": "vacancy", "of": {"defect": "Co vacancy", "charge": 0}, "method": {"name": "r²SCAN supercell, relaxed in a fixed cell", "program": "dft", "known_error": "In 25 pure metals the vacancy's energy was 0.3 eV from the measured one on average and up to 1.1 eV off; no alloy or metallic compound was checked, and of magnetic compounds only two oxides, whose O vacancies were 0.3 and 0.9 eV too high."}, "notes": ["An element's sites are numbered in the order in which the structure lists them.", "The remaining notes are on the crystal's structure and ground state.", "r²SCAN puts the magnetic metals Cr, Fe and Co too low in energy beside many of their compounds, so this crystal's energy above the hull may be too high."], "caution": "The crystal's structure or ground state is in some doubt; see the notes after the results.", "structure": {"cell": {"a": 9.724}, "sites": [["Co", "4a", 0, 0, 0], ["Co", "32f", 0.3738, 0.3738, 0.3738], ["S", "8c", 0.25, 0.25, 0.25], ["S", "24e", 0.2387, 0, 0]], "relaxed_in": "r²SCAN", "starting_structure": "a measured one from the Crystallography Open Database"}, "values": {"formation_energy_with_its_atom_put_in_its_element_eV": null, "element_as": null, "change_of_net_moment_muB": null}, "ground_state": {"method": "r²SCAN", "program": "dft", "energy_above_hull_meV_per_atom": 50, "magnetic_order": "antiferromagnetic", "kind_of_order_is_decided_in_this_method": false}, "notes_on_the_results": {"notes": ["Its energy isn't settled. It changes the moments of atoms over 5.2 Å away by up to 0.4 μB, so the supercell has left the crystal's magnetic state. In a supercell of 68 atoms that repeats every 9.7 Å, the calculation gave 0.62 eV for the vacancy on Co2, against ferromagnetic fcc Co (space group Fm-3m, lower in r²SCAN than its usual form). The cell's net moment changed by 0.14 μB. A lone vacancy's energy in this crystal may be very different, so nothing here counts as a value. A learned potential (PET-OMat) gave DFT its first guess.", "The remaining notes are on the crystal's structure and ground state.", "Its volume ends 6% smaller than in the measured structure from which it began, which is beyond the usual error.", "An atom of Co has a shortest bond of 2.32 Å, against 2.48 in the starting structure. So it may have ended in a lower spin state than the real crystal's, and then the structure, moments and gap aren't the real one's.", "Learned potentials relaxed some other structures of this formula and put them higher, and DFT didn't calculate them, so one may still be lower.", "The magnetic order is undecided, since the lowest states are too close to rank with confidence. DFT often gives a metal weak moments that the real one lacks, so this one's may not be real."]}, "run_times": {"this_property": ["The learned potential PET-OMat, relaxations of a supercell with a vacancy (67 atoms, 2 defect positions): 43 s on 16 vCPUs (AMD EPYC).", "r²SCAN relaxation in a fixed cell, 3 runs (3×3×3 k-mesh, spin-polarised): from 93 s (67 atoms, 4 steps) to 23 min (68 atoms, 6 steps) on 16 vCPUs (AMD EPYC), summing to 33 min.", "r²SCAN single point, 4 runs (spin-polarised): from 48 s (17 atoms, 600 k-points) to 14 min (67 atoms, 150 k-points) on 16 vCPUs (AMD EPYC), summing to 23 min.", "r²SCAN single point (17 atoms, 108 k-points, spin-polarised): 52 s on 4 vCPUs (AMD EPYC).", "Together these used 15 vCPU-hours.", "Its runs, timed or not, include those on the perfect crystal, but not any shared ones behind its element's energy."]}}